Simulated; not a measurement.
{"formula": "BaGeSi3O9", "space_group": "P-6c2", "property": "surface energy and band edges", "of": {"face": "(0 0 0 1)", "termination": "half a plane of BaGe, with 3 O at 1.05 Å beneath it as cut"}, "method": {"name": "r²SCAN on a slab", "program": "dft"}, "notes": ["The cut leaves half of one plane on each side, and a face that ends in a whole plane can have very different values.", "The slab is bare and stoichiometric. A learned potential (PET-OMat) chose its cut and starting positions, from which r²SCAN relaxed it.", "The remaining notes are on the crystal's structure and ground state.", "The gap in r²SCAN is typically 20 to 30% too narrow, by our tests."], "caution": "Some of these results are doubtful; see the notes after them.", "values": {"surface_energy_J_per_m2": null, "ionisation_energy_eV": null, "electron_affinity_eV": null}, "structure": {"cell": {"a": 6.599, "c": 9.572}, "sites": [["Ba", "2a", 0, 0, 0], ["Ge", "2c", "1/3", "2/3", 0], ["Si", "6k", 0.4529, 0.039, 0.25], ["O", "6k", 0.4075, 0.2635, 0.25], ["O", "12l", 0.1013, 0.4281, 0.1097]], "relaxed_in": "r²SCAN", "starting_structure": "a calculated one from the Materials Cloud three-dimensional crystals database, as copied in the data set Massive Atomic Diversity", "slab": {"atoms": 112, "thickness_A": 19.1, "surface_cell": {"a": 6.6, "b": 11.43, "gamma": 90.0}}}, "ground_state": {"method": "r²SCAN", "program": "dft", "energy_above_hull_meV_per_atom": 0, "magnetic_order": "none"}, "notes_on_the_results": {"notes": ["More than 3.5 Å below the face, neighbouring atoms move 0.5 Å against each other as the slab relaxes, so it may no longer be a piece of this crystal. So its figures are unreliable, and none is given as a value.", "The cut breaks 8.0 Ba–O (2.76 Å) and 8.0 Ge–O (1.87 Å) bonds per nm², besides 8.0 Ba–O (3.36 Å) contacts, for the two new faces together."], "on_the_method": {"known_error": "None applies, since it gives no value."}}, "run_times": {"this_property": ["The learned potential PET-OMat, first guess at the structure, which DFT may not use (28 atoms): 11 s on 4 vCPUs (AMD EPYC).", "The learned potential PET-OMat, screening and relaxations of candidate slabs, 8 runs: from 13 s (at most 128 atoms) to 11 min (at most 200 atoms, 4 faces) on 16 vCPUs, summing to 50 min.", "r²SCAN single point, 18 runs: from 16 s (28 atoms, 44 k-points) to 20 min (224 atoms, 20 k-points, cell with vacuum) on 16 vCPUs (AMD EPYC), summing to 68 min.", "r²SCAN single point, 4 runs: from 25 s (28 atoms, 56 k-points) to 58 s (56 atoms, 24 k-points) on 4 vCPUs, summing to 2.5 min.", "r²SCAN relaxation in a fixed cell, 3 runs (cell with vacuum): from 94 s (112 atoms, 4 k-points, 9 steps) to 3.7 min (112 atoms, 6 k-points, 14 steps) on 16 vCPUs (AMD EPYC), summing to 8.8 min.", "r²SCAN single point with band energies (168 atoms, 6 k-points, bands at 12 k-points, cell with vacuum): 5.0 min on 16 vCPUs (AMD EPYC).", "r²SCAN single point with band energies, 2 runs (28 atoms, bands at 1 k-point): 17 s (18 k-points) and 21 s (48 k-points) on 4 vCPUs (AMD EPYC).", "HSE06 single point with band energies (28 atoms, 18 k-points, bands at 1 k-point): 31 s on 16 vCPUs (AMD EPYC).", "HSE06 single point (112 atoms, 4 k-points, cell with vacuum): 1.8 h on 32 vCPUs (AMD EPYC).", "Together these used 92 vCPU-hours.", "These runs were for 6 cuts of its faces together."]}}